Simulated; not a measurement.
{"formula": "BaSc2P2", "space_group": "I4/mmm", "property": "plasma frequency and Fermi velocity", "method": {"name": "r²SCAN+rVV10", "program": "The DFT code and BoltzTraP2 26.3.1", "known_error": "In our tests on 28 metals, its plasma frequencies missed the measured ones by 13% in the median and were mostly too high, most of all in the magnets Fe and FeSn, at 1.7 and 2.6 times the measured."}, "notes": ["BoltzTraP2 interpolated the bands from 216 irreducible k-points. The sums over the Fermi surface are at 300 K, without spin–orbit coupling. The plasma frequency is Drude's, unscreened. All electrons are taken to have one mean free path λ, which isn't calculated. Correlations that make electrons heavier are left out.", "These are the figures of the magnetic order that is given, and can change much with that order.", "The remaining notes are on the crystal's structure and ground state.", "r²SCAN+rVV10 can give a metal moments that are too large, or that the real one lacks, and can choose the wrong order."], "structure": {"cell": {"a": 4.321, "c": 13.433}, "sites": [["Ba", "2a", 0, 0, 0], ["Sc", "4d", 0, 0.5, 0.25], ["P", "4e", 0, 0, 0.3626]], "relaxed_in": "r²SCAN+rVV10", "starting_structure": "a calculated one from the Alexandria database"}, "values": {"plasma_frequency_eV": 1.56, "rms_fermi_velocity_1e5_m_per_s": 2.36, "resistivity_times_mean_free_path_1e-16_ohm_m2": 54.9, "lowest_plasma_frequency_eV": 0.96, "highest_plasma_frequency_eV": 1.79, "resistivity_times_mean_free_path_along_best_axis_1e-16_ohm_m2": 44.5, "resistivity_times_mean_free_path_along_worst_axis_1e-16_ohm_m2": 102}, "ground_state": {"method": "r²SCAN+rVV10", "program": "dft", "energy_above_hull_meV_per_atom": 91, "magnetic_order": "antiferromagnetic"}, "notes_on_the_results": {"notes": ["The plasma frequency is 1.79 eV in the ab plane and 0.96 along c, with a root mean square of 1.56. On their own k-mesh, these sums have 0.42 states per eV and atom at the Fermi level.", "The resistivity times λ is 44.5 × 10⁻¹⁶ Ω m² in the ab plane and 102 along c, with a harmonic mean of 54.9."]}, "run_times": {"this_property": ["r²SCAN+rVV10 single point with band energies, 5 runs (10 atoms, 392 k-points, spin-polarised): from 8 s (bands at 44 k-points) to 49 s (bands at 320 k-points) on 16 vCPUs, summing to 2.0 min.", "BoltzTraP2, band interpolation and Boltzmann transport, 3 runs (10 atoms, 12 bands): from 3 s (44 irreducible k-points) to 5 s (216 irreducible k-points) on 4 vCPUs (AMD EPYC), summing to 12 s.", "Together these used 33 vCPU-minutes."]}}